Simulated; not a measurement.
{"formula": "CrPS4", "space_group": "P-1", "property": "effective masses", "method": {"name": "r²SCAN+rVV10 without spin–orbit coupling or phonons, as the bare bands' conductivity masses, averaged over each edge's carriers at 300 K", "program": "The DFT code and BoltzTraP2 26.3.1", "known_error": "We have no test on magnets, whose masses depend strongly on the functional."}, "notes": ["A carrier's mass is the harmonic mean over directions.", "The distance to the next band is the least at one k-point, among the states within 0.1 eV of the edge.", "The moments are held in their order, which a real crystal may have lost at 300 K. Another order, even of nearly the same energy, can halve or double a heavy mass.", "Values are capped at 50 mₑ. A heavier mass is only rough, and the interpolation's noise can make it far too light.", "The remaining notes are on the crystal's structure and ground state.", "Without a U, the gap in r²SCAN+rVV10 of a compound with moments on an open d shell can be several times too narrow.", "r²SCAN+rVV10 can choose the wrong magnetic order, or give one to a crystal that really has none."], "structure": {"cell": {"a": 5.846, "b": 6.639, "c": 6.848, "alpha": 85.11, "beta": 80.77, "gamma": 89.89}, "sites": [["Cr", "2i", 0.2273, 0.3811, 0.1218], ["P", "2i", 0.2915, 0.7191, 0.7781], ["S", "2i", 0.0601, 0.7358, 0.5916], ["S", "2i", 0.0755, 0.7237, 0.0529], ["S", "2i", 0.4375, 0.0917, 0.247], ["S", "2i", 0.4524, 0.4377, 0.7838]], "relaxed_in": "r²SCAN+rVV10", "starting_structure": "a calculated one from the Alexandria database"}, "values": {"electron_mass_mₑ": 2.7, "electron_masses_by_direction_mₑ": {"at 4° from a": 1.0, "at 4° from b": 6.2, "normal to the ab plane": "over 50"}, "electron_density_of_states_mass_mₑ": 3.3, "effective_density_of_conduction_states_at_300_K_per_cm3": 1.5e+20, "distance_to_the_next_conduction_band_of_its_spin_eV": 0.29, "hole_mass_mₑ": 2.2, "hole_masses_by_direction_mₑ": {"along a": 0.9, "along b": 4.5, "normal to the ab plane": "over 50"}, "hole_density_of_states_mass_mₑ": 4.6, "effective_density_of_valence_states_at_300_K_per_cm3": 2.5e+20, "distance_to_the_next_valence_band_of_its_spin_eV": 0.0}, "ground_state": {"method": "r²SCAN+rVV10", "program": "dft", "energy_above_hull_meV_per_atom": 48, "magnetic_order": "antiferromagnetic"}, "notes_on_the_results": {"notes": ["Electrons: 1.04 mₑ at 4° from a, 6.22 at 4° from b and 350 normal to the ab plane, with a harmonic mean of 2.67. Their density-of-states mass, with all bands and valleys, is 3.33 mₑ. At the edge's own wavevector, the next band of its spin lies 0.44 eV higher. Among the states within 0.1 eV of the edge, that vertical distance falls to about 0.29 eV.", "Holes: 0.90 mₑ along a, 4.52 along b and 180 normal to the ab plane, with a harmonic mean of 2.25. Their density-of-states mass, with all bands and valleys, is 4.58 mₑ. At the edge's own wavevector, the next band of its spin lies 0.11 eV lower. Among the states within 0.1 eV of the edge, that vertical distance falls to zero.", "The magnetic cell is twice as large as the crystal's primitive cell. That folds the bands, so the next band can be the same one, brought from another wavevector.", "The remaining notes are on the crystal's structure and ground state.", "The crystal lies 48 meV per atom above another structure of this formula, in space group C2/m."]}, "run_times": {"this_property": ["r²SCAN+rVV10 single point with band energies, 6 runs (24 atoms, 80 k-points, spin-polarised): from 24 s (bands at 1 k-point) to 92 s (bands at 320 k-points) on 16 vCPUs (AMD EPYC), summing to 5.9 min.", "BoltzTraP2, band interpolation and Boltzmann transport (24 atoms, 14 bands, 579 irreducible k-points): 8 s on 4 vCPUs (AMD EPYC).", "Together these used 95 vCPU-minutes."]}}